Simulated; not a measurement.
{"formula": "Al(OH)2Br·2H2O", "space_group": "C2/c", "property": "orbital make-up of the electronic states", "method": {"name": "r²SCAN+rVV10, with Löwdin's projections of the states", "program": "our DFT code", "known_error": "In our tests on 61 crystals, our DFT code and VASP agreed within 0.05 eV on a centre and 1 point on a share nine times in ten, but another choice of orbitals often changes a share by 10 to 60% of itself, and typically moves a centre by 0.1 eV, or by 0.3 for an early metal's d and 0.7 for a metal's p."}, "notes": ["Our DFT code projects the states on free atoms' orbitals, made orthogonal by Löwdin's method, and our own script averages over energy, so counts and shares are approximate.", "A shell's centre is the mean energy of the middle 80% of its filled states, over all its element's atoms, and its marks are the means around their 10% and 90% points. Its count includes its share of the bonds, so a formally empty shell has one too.", "What a shell has below the lowest energy that is counted, as in the 2s bands of N, O and F, is left out, so its count can be short.", "Energies are from the valence-band top, and states are counted down to −12 eV. A shell may have gaps between its marks, so its centre is a mean and needn't be a level. Weight in a distant band can pull a mark far out, and the centre too.", "The shares of the highest filled and the lowest empty state are means over any states that are degenerate with them. Those within 0.3 eV can differ, since a flatter band nearby can outweigh that state.", "These states are calculated without spin–orbit coupling, which would split Br 4p.", "The remaining notes are on the crystal's structure and ground state.", "The gap in r²SCAN+rVV10 is typically 20 to 30% too narrow, by our tests."], "caution": "Some of these results are doubtful; see the notes after them.", "values": {"filled_shells": {"Al 3p": {"electrons_per_atom": 0.7, "centre_eV": -4.15, "lower_mark_eV": -7.1, "upper_mark_eV": -1.6}, "O 2p": {"electrons_per_atom": 5.1, "centre_eV": -3.57, "lower_mark_eV": -7.5, "upper_mark_eV": -0.5}, "H 1s": {"electrons_per_atom": 0.4, "centre_eV": -6.47, "lower_mark_eV": -7.8, "upper_mark_eV": -3.2}, "Br 4p": {"electrons_per_atom": 5.6, "centre_eV": -0.27, "lower_mark_eV": -0.9, "upper_mark_eV": -0.1}}, "shares_within_0.3_eV_of_the_valence_band_top_percent": {"Br 4p": 78, "O 2p": 20, "H 1s": 1, "the rest": 1}, "shares_within_0.3_eV_of_the_conduction_band_bottom_percent": {"H 1s": 53, "O 2p": 3, "Al 3p": 2, "Br 4p": 1, "the rest": 42}, "shares_of_the_highest_filled_state_percent": {"Br 4p": 84, "O 2p": 14, "H 1s": 1}, "shares_of_the_lowest_empty_state_percent": {"H 1s": 55, "O 2p": 2, "the rest": 43}}, "structure": {"cell": {"a": 9.068, "b": 13.169, "c": 5.142, "beta": 122.93}, "sites": [["Al", "4e", 0, 0.0502, 0.25], ["O", "8f", 0.1312, 0.0403, 0.6764], ["O", "8f", 0.1448, 0.1639, 0.2708], ["H", "8f", 0.0902, 0.2162, 0.1094], ["H", "8f", 0.2387, 0.0741, 0.8272], ["H", "8f", 0.2424, 0.3507, 0.7038], ["Br", "4e", 0, 0.6553, 0.25]], "relaxed_in": "r²SCAN+rVV10", "starting_structure": "a calculated one from the Alexandria database"}, "ground_state": {"method": "r²SCAN+rVV10", "program": "our DFT code", "energy_above_hull_meV_per_atom": 3, "magnetic_order": "none"}, "notes_on_the_results": {"notes": ["The rest of the states lies in shells that aren't named, such as most elements' outer s, or in no orbital, as between the atoms. At the conduction-band bottom it is so large that the named shells are a poor description."]}, "run_times": {"this_property": ["Our DFT code, r²SCAN+rVV10 single point with density of states (24 atoms, 6×6×6 k-mesh, 12×12×12 k-mesh for the density of states): 2.7 min on 16 vCPUs (Intel Xeon)."]}}